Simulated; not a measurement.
{"formula": "Hg2PdF6", "space_group": "P4_2/mnm", "property": "relaxed structure and formation energy", "method": {"name": "r²SCAN", "program": "our DFT code", "known_error": "On oxides and halides in our tests, it missed measured formation enthalpies by 0.07 eV per atom and volumes by 1% on average. Its competing phases and elements may have used any of our builds. Put on one zero, their energies agreed within 0.13 meV per atom in nine of ten, but about one magnetic run in fifty ended in another state."}, "notes": ["The values with spin–orbit coupling rest on a further run, with no atom moved and the spins started along c. All the others leave it out. In our tests on six compounds, our DFT code and VASP differed by 0.01 eV per atom on average in the coupling's effect on the formation energy.", "The hull is built from a list of measured and predicted phases of these elements, in the same method. Most of those were relaxed by a learned potential and then loosely by DFT, which in a few left the potential's cell as it was.", "In our tests the cohesive energies of 22 transition metals missed by 0.4 eV per atom on average, and a compound carries its elements' errors in proportion.", "A label such as F1 counts that element's sites, in the structure's order.", "Our list of phases has no other structure of this formula, so none was compared.", "Its gap is called direct or indirect in the zone of the magnetic cell, which is twice as large as the crystal's primitive cell and folds its bands.", "r²SCAN can choose the wrong magnetic order, or give one to a crystal that really has none."], "caution": "Some of these results are doubtful; see the notes after them.", "structure": {"cell": {"a": 5.127, "c": 10.796}, "sites": [["Hg", "4e", 0, 0, 0.3339], ["Pd", "2a", 0, 0, 0], ["F", "4f", 0.2981, 0.2981, 0], ["F", "8j", 0.3129, 0.3129, 0.3417]], "relaxed_in": "r²SCAN", "before_relaxation": {"source": "a calculated one from the Alexandria database", "space_group": "P4_2/mnm", "cell": {"a": 5.229, "c": 10.905}, "sites": [["Hg", "4e", 0, 0, 0.3341], ["Pd", "2a", 0, 0, 0], ["F", "4f", 0.2961, 0.2961, 0], ["F", "8j", 0.3135, 0.3135, 0.3421]]}}, "values": {"formation_energy_eV_per_atom": -1.503, "energy_above_hull_meV_per_atom": 44, "cohesive_energy_eV_per_atom": 2.65, "band_gap_eV": 0.77, "gap_is_direct": true, "least_direct_gap_eV": 0.77, "density_g_per_cm3": 7.27, "volume_Å3_per_atom": 15.77, "magnetic_order": "antiferromagnetic", "kind_of_order_is_decided_in_this_method": true, "net_moment_μB_per_formula_unit": 0.0, "formation_energy_with_spin_orbit_eV_per_atom": -1.489, "band_gap_with_spin_orbit_eV": 0.71, "dimensions_of_bonding": 3, "is_polar": false, "nearest_neighbours_Å": {"Pd–F": 2.16, "Hg–F": 2.27}, "neighbours": {"Hg": "6 F (2 at 2.27, 2 at 2.32 and 2 at 2.33 Å) [HgF₆ octahedron, angles 71 to 105°]", "Pd": "6 F (2 at 2.16 and 4 at 2.18 Å) [PdF₆ octahedron, angles 77 to 103°]", "F1": "1 Pd at 2.16 Å and 2 Hg at 2.32 Å", "F2": "1 Pd at 2.18 Å and 2 Hg at 2.27 and 2.33 Å"}, "shortest_distances_of_other_pairs_Å": {"Hg–Hg": 3.59, "Hg–Pd": 3.6}, "lowest_mixture_of_other_formulas": [{"formula": "HgF2", "space_group": "Fm-3m", "share_of_atoms": 0.667, "formation_energy_eV_per_atom": -1.614, "structure_is_from": "the Materials Project"}, {"formula": "PdF2", "space_group": "Pa-3", "share_of_atoms": 0.333, "formation_energy_eV_per_atom": -1.412, "structure_is_from": "the Materials Project"}], "energy_above_that_mixture_meV_per_atom": 44}, "notes_on_the_results": {"notes": ["DFT reaches this structure both by itself and after a learned potential has taken the relaxation's first steps. No distortion of lower symmetry was looked for, except any that an order of spins or orbitals brings, so the crystal may be unstable against one.", "Through its 6 F, Hg shares edges with 1 Hg and 1 Pd, and corners with 4 Hg (Hg–F–Hg 123°) and 4 Pd. Through its 6 F, Pd shares edges with 2 Hg, and corners with 8 Hg.", "The formation energy is relative to solid Hg, fcc Pd (ferromagnetic in r²SCAN, unlike the real metal; the moments lower that metal by about 10 meV per Pd atom) and F₂ molecules.", "The PdF₂ in the mixture lies 2 meV per atom below its usual form, which is in space group P4_2/mnm (COD 2310524).", "Without a U, the gap in r²SCAN of a compound with moments on an open d shell can be several times too narrow."]}, "run_times": {"relaxation_and_ground_state": ["The learned potential PET-MAD, first guess at the structure, which DFT may not use (18 atoms): 15 s on 4 vCPUs (AMD EPYC).", "Our DFT code, r²SCAN single point, 7 runs (18 atoms): from 13 s (64 k-points, light settings) to 40 s (128 k-points, spin-polarised) on 4 vCPUs (Intel Xeon), summing to 2.9 min.", "Our DFT code, r²SCAN single point, 5 runs (36 atoms, spin-polarised): from 16 s (32 k-points, light settings) to 86 s (64 k-points) on 16 vCPUs (Intel Xeon), summing to 2.9 min.", "Our DFT code, r²SCAN relaxation, 3 runs (18 atoms, spin-polarised): from 11 s (64 k-points, 2 steps) to 21 s (72 k-points, 8 steps) on 16 vCPUs (Intel Xeon), summing to 43 s.", "Our DFT code, r²SCAN single point with band energies, 3 runs (36 atoms, spin-polarised): from 39 s (24 k-points, bands at 11 k-points) to 92 s (64 k-points, bands at 64 k-points) on 16 vCPUs (Intel Xeon), summing to 3.4 min.", "Our DFT code, r²SCAN+SOC single point with band energies (36 atoms, 24 k-points, bands at 11 k-points): 58 s on 16 vCPUs (Intel Xeon).", "Together these used 2.3 vCPU-hours."]}}